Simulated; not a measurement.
{"formula": "Ba3SrN2F2", "space_group": "Cm", "property": "Seebeck coefficient against doping and temperature", "of": {"carriers": "holes"}, "method": {"name": "Boltzmann equation at a constant relaxation time, on r²SCAN's bands with spin–orbit coupling", "program": "The DFT code and BoltzTraP2 26.3.1", "known_error": "In our only tests with gaps over 1 eV in r²SCAN, on three oxides and TiCoSb, whose gaps reach 2.2 eV, it fell short of all 14 measured coefficients, typically by a third."}, "notes": ["BoltzTraP2 interpolated the bands from 238 k-points that symmetry leaves distinct, and misses further points near the edges by about 1 meV.", "Each mass is that of one parabolic band with as many holes and the same conductivity or Seebeck coefficient.", "The values without an axis are for grains of all orientations side by side. In so low a symmetry the axes are the conductivity's principal ones, which are found anew at each doping and temperature.", "While one sign of carrier conducts, the coefficient depends on how the relaxation time changes with energy, and not on its length. The second set of values has scattering in proportion to the density of states, which in doped crystals missed measurements by more, nearly always falling short, and sometimes had the wrong sign.", "Doping only moves the Fermi level in the static crystal's bands, which is crude at 10²¹ per cm³. Phonon drag and polarons are left out, and whether the crystal can be so doped or so heated isn't calculated.", "The remaining notes are on the crystal's structure and ground state.", "The gap in r²SCAN is typically 20 to 30% too narrow, by our tests."], "caution": "Some of these results are doubtful; see the notes after them.", "structure": {"cell": {"a": 13.252, "b": 3.918, "c": 6.832, "beta": 99.78}, "sites": [["Ba", "2a", 0, 0, 0], ["Ba", "2a", 0.2276, 0, 0.7363], ["Ba", "2a", 0.4973, 0, 0.4917], ["Sr", "2a", 0.7211, 0, 0.2358], ["N", "2a", 0.1115, 0, 0.3585], ["N", "2a", 0.6103, 0, 0.8665], ["F", "2a", 0.3428, 0, 0.1334], ["F", "2a", 0.8486, 0, 0.5698]], "relaxed_in": "r²SCAN", "starting_structure": "a calculated one, made by putting other elements into a structure from the Materials Project or the Crystallography Open Database and relaxing it with the learned potential PET-OMat"}, "values": {"net_doping_per_cm3": [1e+18, 1e+19, 1e+20, 1e+21], "seebeck_coefficient_microvolt_per_K": {"300 K": [814, 616, 418, 220], "600 K": [865, 666, 468, 269], "900 K": [498, 692, 499, 300]}, "seebeck_coefficient_with_scattering_by_density_of_states_microvolt_per_K": {"300 K": [787, 588, 391, 202], "600 K": [857, 658, 460, 263], "900 K": [-750, 583, 498, 301]}, "seebeck_coefficient_by_axis_microvolt_per_K": {"best conducting": {"300 K": [814, 616, 417, 219], "600 K": [855, 657, 458, 258], "900 K": [591, 709, 515, 316]}, "second": {"300 K": [818, 620, 422, 224], "600 K": [878, 680, 481, 283], "900 K": [597, 679, 484, 285]}, "third": {"300 K": [790, 592, 394, 198], "600 K": [846, 647, 449, 250], "900 K": [-317, 657, 490, 292]}}, "conductivity_over_relaxation_time_1e18_per_ohm_m_s": {"300 K": [0.0029, 0.029, 0.29, 2.8], "600 K": [0.002, 0.02, 0.2, 2.0], "900 K": [0.002, 0.016, 0.16, 1.5]}, "conductivity_over_relaxation_time_by_axis_1e18_per_ohm_m_s": {"best conducting": {"300 K": [0.0046, 0.046, 0.45, 4.3], "600 K": [0.0031, 0.031, 0.31, 3.0], "900 K": [0.0027, 0.023, 0.23, 2.2]}, "second": {"300 K": [0.0036, 0.036, 0.36, 3.4], "600 K": [0.0027, 0.027, 0.27, 2.6], "900 K": [0.0027, 0.023, 0.23, 2.2]}, "third": {"300 K": [0.00057, 0.0056, 0.056, 0.51], "600 K": [0.00033, 0.0033, 0.033, 0.31], "900 K": [0.00064, 0.0024, 0.024, 0.23]}}, "undoped_seebeck_coefficient_microvolt_per_K": {"900 K": -800}, "undoped_seebeck_coefficient_with_scattering_by_density_of_states_microvolt_per_K": {"900 K": -812}, "undoped_seebeck_coefficient_by_axis_microvolt_per_K": {"best conducting": {"900 K": -780}, "second": {"900 K": -802}, "third": {"900 K": -823}}, "undoped_conductivity_over_relaxation_time_1e18_per_ohm_m_s": {"900 K": 0.0043}, "undoped_conductivity_over_relaxation_time_by_axis_1e18_per_ohm_m_s": {"best conducting": {"900 K": 0.0047}, "second": {"900 K": 0.0043}, "third": {"900 K": 0.0039}}, "undoped_carriers_of_each_sign_per_cm3": {"900 K": 9.9e+16}, "fermi_level_below_the_valence_band_top_eV": {"300 K": [-0.19, -0.13, -0.07, -0.01], "600 K": [-0.43, -0.31, -0.19, -0.07], "900 K": [-0.69, -0.51, -0.33, -0.15]}, "conductivity_mass_in_electron_masses": {"300 K": [9.6, 9.6, 9.7, 10], "600 K": [14, 14, 14, 14], "900 K": [18, 18, 18, 18]}, "seebeck_mass_in_electron_masses": {"300 K": [12, 12, 12, 11], "600 K": [8.9, 8.9, 8.8, 8.6], "900 K": [7.5, 7.5, 7.5, 7.3]}, "highest_power_factor_over_relaxation_time_1e10_W_per_m_K2_s": {"300 K": 13, "600 K": 14, "900 K": 14}, "doping_at_that_power_factor_per_cm3": {"300 K": 1e+21, "600 K": 1e+21, "900 K": 1e+21}, "seebeck_coefficient_at_that_power_factor_microvolt_per_K": {"300 K": 220, "600 K": 269, "900 K": 300}, "gap_of_these_bands_eV": 1.45}, "ground_state": {"method": "r²SCAN", "program": "dft", "energy_above_hull_meV_per_atom": 3, "magnetic_order": "none"}, "notes_on_the_results": {"notes": ["The undoped crystal's own electrons and holes change the coefficient by 10 μV/K or more up to 10¹⁸ per cm³ at 900 K, and the second set's often at heavier doping and lower temperature too. Those values hang on the gap, and on giving electrons and holes the same relaxation time. r²SCAN usually makes a gap too narrow. HSE06 gives these bands a gap of 2.14 eV.", "The holes are so heavy that they may hop rather than move in bands, which the calculation assumes.", "The bands have a gap of 1.45 eV, against a gap of 1.47 eV without spin–orbit coupling.", "Within 0.3 eV of their top, the valence bands have maxima at the zone-boundary point k = (1, 0, 0) (one valley), at the zone-boundary point k = (0.5, 0.5, −0.5) (one valley, in one spin–orbit branch), at the zone-boundary point k = (0.5, 0.5, −0.5) (2 valleys, in one spin–orbit branch, 0.01 eV lower), at the zone-boundary point k = (0.5, 0.5, −0.5) (one valley, 0.05 eV lower) and further off at other points. Here k is in the reciprocal axes of the conventional cell. Valleys with a barrier of under 15 meV between them count as one. Where the coupling parts the spins, a valley that is named for a point may lie beside it.", "The undoped values hang on the gap, and the coefficient above all on the assumption that electrons and holes have the same relaxation time. At 900 K they hold only for a perfect crystal, since a real one's defects can outnumber so few carriers. At 900 K the coefficient can be tens of μV/K off, since the sums count no state over 18 kT from the Fermi level. At 300 and 600 K the gap is too wide for the sums to give them.", "The highest power factor is sought among the dopings of 10¹⁷ to 10²¹ per cm³ that give the coefficient the carriers' own sign, and leave the Fermi level within 0.5 eV of the gap. At 300, 600 and 900 K it is still rising at one of those limits."]}, "run_times": {"this_property": ["r²SCAN+SOC single point with band energies, 3 runs (8 atoms, 60 k-points): from 16 s (bands at 69 k-points) to 30 s (bands at 53 k-points) on 16 vCPUs, summing to 72 s.", "BoltzTraP2, band interpolation and Boltzmann transport (8 atoms, 16 bands, 238 irreducible k-points): 7 s on 4 vCPUs (AMD EPYC).", "BoltzTraP2, band interpolation and search for valleys (8 atoms, 16 bands, 238 irreducible k-points): 5 s on 4 vCPUs (AMD EPYC).", "Together these used 20 vCPU-minutes."]}}